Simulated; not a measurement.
{"formula": "SrAu2SiSe4", "space_group": "I222", "property": "band gap", "method": {"name": "HSE06, without phonons or spin–orbit coupling, but for the values that name the coupling", "program": "dft", "known_error": "In our tests on 150 semiconductors to which it gave 1 to 4 eV, HSE06 missed the measured gap by 0.3 eV on average, and was up to about 1 eV too narrow in ionic ones."}, "notes": ["The change that spin–orbit coupling makes to the gap is from HSE06 made self-consistent with it.", "Coordinates of k are in the reciprocal axes of the conventional cell."], "values": {"band_gap_eV": 1.34, "gap_type": "indirect", "valence_top_at": "zone-boundary point k = (0, 0, 1)", "conduction_bottom_at": "Γ", "least_direct_gap_eV": 1.73, "least_direct_gap_at": "zone-boundary point k = (0, 0, 1)", "band_gap_with_spin_orbit_eV": 1.3, "least_direct_gap_with_spin_orbit_eV": 1.69}, "structure": {"cell": {"a": 6.576, "b": 7.699, "c": 8.185}, "sites": [["Sr", "2a", 0, 0, 0], ["Au", "4h", 0.5, 0.3099, 0], ["Si", "2d", 0, 0.5, 0], ["Se", "8k", 0.1938, 0.3285, 0.1693]], "relaxed_in": "r²SCAN+rVV10", "starting_structure": "a calculated one, made by putting other elements into a structure from the Materials Project or the Crystallography Open Database and relaxing it with the learned potential PET-OMat"}, "ground_state": {"method": "r²SCAN+rVV10", "program": "dft", "energy_above_hull_meV_per_atom": 49, "band_gap_eV": 0.92, "band_gap_with_spin_orbit_eV": 0.87, "magnetic_order": "none"}, "run_times": {"this_property": ["HSE06 single point (8 atoms, 4×4×4 k-mesh): 18 s on 16 vCPUs (AMD EPYC).", "HSE06 single point with band energies (8 atoms, 3×3×3 k-mesh, bands at 1 k-point): 19 s on 16 vCPUs (AMD EPYC).", "HSE06+SOC single point with band energies (8 atoms, 3×3×3 k-mesh, bands at 1 k-point): 2.5 min on 16 vCPUs (AMD EPYC).", "Together these used 50 vCPU-minutes."]}}